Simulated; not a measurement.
{"formula": "CaNbNi10", "space_group": "Pmmm", "property": "Bader charges", "method": {"name": "r²SCAN, with Bader's analysis of the density", "program": "our DFT code", "known_error": "In our tests on over 100 crystals, our DFT code's and VASP's mean charges of an element differed by 0.01 e in the median, and by about 0.3 e at most, in perchlorates, where our DFT code's match a calculation with all the electrons."}, "notes": ["Sites are numbered by element in the order of the structure's list, and are given only where an element's atoms differ by 0.05 e or more.", "A Bader charge is not an oxidation state: in a salt it's usually smaller, and in an alloy it also counts how the atoms share the space.", "Our own script averages the atoms' charges, and gives any maximum of the density on a bond between two like atoms of a non-metal or metalloid to those atoms.", "Electrons between the atoms, as in an electride, count as an atom's unless the density has a maximum there.", "The remaining notes are on the crystal's structure and ground state.", "r²SCAN can give a metal moments that are too large, or that the real one lacks, and can choose the wrong order."], "values": {"mean_charges_e": {"Ca": 1.35, "Nb": 1.42, "Ni": -0.28}, "charges_of_unlike_sites_e": {"Ni1": -0.21, "Ni2": -0.29, "Ni3": -0.3, "Ni4": -0.32, "Ni5": -0.26}, "mean_basin_volumes_Å3": {"Ca": 12.1, "Nb": 14.3, "Ni": 12.6}}, "structure": {"cell": {"a": 3.913, "b": 4.732, "c": 8.212}, "sites": [["Ca", "1a", 0, 0, 0], ["Nb", "1g", 0, 0.5, 0.5], ["Ni", "1d", 0.5, 0, 0.5], ["Ni", "1f", 0.5, 0.5, 0], ["Ni", "2q", 0, 0, 0.344], ["Ni", "2r", 0, 0.5, 0.1831], ["Ni", "4v", 0.5, 0.2572, 0.2621]], "relaxed_in": "r²SCAN", "starting_structure": "a calculated one from the Alexandria database"}, "ground_state": {"method": "r²SCAN", "program": "our DFT code", "energy_above_hull_meV_per_atom": 89, "magnetic_order": "ferromagnetic"}, "run_times": {"this_property": ["Our DFT code, r²SCAN single point with Bader charges (12 atoms, 576 k-points, spin-polarised): 93 s on 16 vCPUs (Intel Xeon)."]}}